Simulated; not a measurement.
{"formula": "KLaIn2Br6", "space_group": "R3", "property": "electric field gradients and quadrupole couplings", "method": {"name": "r²SCAN+rVV10", "program": "dft", "known_error": "In our tests on 74 crystals, 83 quadrupole couplings of various elements lay typically 10% from the measured ones, and within 25% four times in five, though small ones can be far off."}, "notes": ["The gradients are for atoms at rest. Vzz is the tensor's principal value of largest size. A coupling is the size of eQVzz/h, for the isotope's tabulated quadrupole moment Q (Stone, IAEA, INDC(NDS)-0833, 2021). A site's number counts its element's sites in the structure's order.", "Spin–orbit coupling is left out, which can move the gradients at and beside In. In our tests it moved some heavy elements' by next to nothing, and Bi's in Bi₂Se₃ by over half.", "The remaining notes are on the crystal's structure and ground state.", "The gap of a halide in r²SCAN+rVV10 is typically 25 to 35% too narrow, by our tests."], "caution": "Some of these results are doubtful; see the notes after them.", "values": {"sites": {"K": {"Vzz_1e21_V_per_m2": 1.35, "asymmetry": 0.0, "isotope": "39K", "quadrupole_coupling_size_MHz": 1.97, "highest_NQR_line_MHz": 0.985}, "La": {"Vzz_1e21_V_per_m2": 2.4, "asymmetry": 0.0, "isotope": "139La", "quadrupole_coupling_size_MHz": 12.0, "highest_NQR_line_MHz": 2.56}, "In1": {"Vzz_1e21_V_per_m2": -1.46, "asymmetry": 0.0, "isotope": "115In", "quadrupole_coupling_size_MHz": 27.2, "highest_NQR_line_MHz": 4.53}, "In2": {"Vzz_1e21_V_per_m2": 0.94, "asymmetry": 0.0, "isotope": "115In", "quadrupole_coupling_size_MHz": 17.5, "highest_NQR_line_MHz": 2.91}, "Br1": {"Vzz_1e21_V_per_m2": -4.18, "asymmetry": 0.71, "Vzz_axis": "at 82° to its shortest bond (to La)", "isotope": "79Br", "quadrupole_coupling_size_MHz": 31.2, "highest_NQR_line_MHz": 16.9}, "Br2": {"Vzz_1e21_V_per_m2": -5.56, "asymmetry": 0.91, "Vzz_axis": "at 90° to its shortest bond (to La)", "isotope": "79Br", "quadrupole_coupling_size_MHz": 41.5, "highest_NQR_line_MHz": 23.4}}}, "structure": {"cell": {"a": 8.29, "c": 18.925}, "sites": [["K", "3a", 0, 0, 0], ["La", "3a", 0, 0, 0.4824], ["In", "3a", 0, 0, 0.2589], ["In", "3a", 0, 0, 0.7739], ["Br", "9b", -0.0063, 0.3938, 0.2216], ["Br", "9b", 0.0655, 0.6695, 0.0463]], "relaxed_in": "r²SCAN+rVV10", "starting_structure": "a calculated one from the Alexandria database"}, "ground_state": {"method": "r²SCAN+rVV10", "program": "dft", "energy_above_hull_meV_per_atom": 81, "magnetic_order": "none"}, "notes_on_the_results": {"notes": ["By Löwdin's projections, Br1's p orbital along the axis of Vzz holds 1.86 electrons, and the two across it 1.79 each on average; Br2's p orbital along the axis of Vzz holds 1.87 electrons, and the two across it 1.79 each on average. These counts move charge from anions to cations, so they compare only between sites with like neighbours, and to about 0.03 electron. In our tests an imbalance of under 0.2 electron followed the gradient poorly.", "Where the asymmetry is near 1, Vzz's sign and axis say little.", "The remaining notes are on the crystal's structure and ground state.", "The crystal's relaxation moved far from the starting structure."]}, "run_times": {"this_property": ["r²SCAN+rVV10 single point with electric field gradients (10 atoms, 5×5×5 k-mesh): 45 s on 4 vCPUs (Intel Xeon).", "r²SCAN+rVV10 single point (10 atoms, 5×5×5 k-mesh): 51 s on 4 vCPUs (Intel Xeon).", "Together these used 6.4 vCPU-minutes."]}}